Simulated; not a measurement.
{"formula": "ScPd5Al", "space_group": "P4/mmm", "property": "Bader charges", "method": {"name": "r²SCAN, with Bader's analysis of the density", "program": "our DFT code", "known_error": "In our tests on over 100 crystals, our DFT code's and VASP's mean charges of an element differed by 0.01 e in the median, and by about 0.3 e at most, in perchlorates, where our DFT code's match a calculation with all the electrons."}, "notes": ["Sites are numbered by element in the order of the structure's list, and are given only where an element's atoms differ by 0.05 e or more.", "A Bader charge is not an oxidation state: in a salt it's usually smaller, and in an alloy it also counts how the atoms share the space.", "Our own script averages the atoms' charges, and gives any maximum of the density on a bond between two like atoms of a non-metal or metalloid to those atoms.", "Electrons between the atoms, as in an electride, count as an atom's unless the density has a maximum there."], "values": {"mean_charges_e": {"Sc": 1.66, "Pd": -0.73, "Al": 1.99}, "charges_of_unlike_sites_e": {"Pd1": -0.53, "Pd2": -0.78}, "mean_basin_volumes_Å3": {"Sc": 10.0, "Pd": 19.2, "Al": 5.6}}, "structure": {"cell": {"a": 4.015, "c": 6.909}, "sites": [["Sc", "1a", 0, 0, 0], ["Pd", "1c", 0.5, 0.5, 0], ["Pd", "4i", 0, 0.5, 0.2857], ["Al", "1d", 0.5, 0.5, 0.5]], "relaxed_in": "r²SCAN", "starting_structure": "a calculated one from the Alexandria database"}, "ground_state": {"method": "r²SCAN", "program": "our DFT code", "energy_above_hull_meV_per_atom": 73, "magnetic_order": "none"}, "run_times": {"this_property": ["Our DFT code, r²SCAN single point with Bader charges (7 atoms, 720 k-points): 13 s on 4 vCPUs (AMD EPYC)."]}}